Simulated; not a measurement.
{"series": "The ions of RuH2(PF3)ₙ, in the gas", "what_changes": "the number of PF3 ligands, n", "about": "These values are gathered from the members' own records, and the series may have further members that aren't given here. A pair of members is compared in the methods that have both. The methods disagree on it if two put it in opposite orders, each by more than any stated margin, and it's otherwise too close to tell if one is within that margin. Signs are counted likewise. A percentage is null where the mean size is within the margin. Agreement between methods doesn't show that they're right.", "quantities": [{"quantity": "the vertical ionisation energy, in eV", "methods_and_checks": ["Single points in PySCF, in a triple-zeta basis with diffuse functions (quadruple zeta for CCSD(T)), on ωB97X-D3(BJ) structures, with a shared spin–orbit shift and, unless the value is vertical, zero-point energy. A member may never have been made. The check that follows covers only the members that are marked as within it. On 24 measured vertical ionisation energies of transition metals' compounds (d⁰ and d¹⁰ halides and oxides, metallocenes and two carbonyls), ωB97M-V is off by a mean of 0.22 eV (2.3%), which passes the limit of 5% that was set beforehand, as do its trends."], "members": [{"member": "RuH2", "ωB97M-V": 8.36, "PBE0-D3(BJ)": 8.32, "r²SCAN-D4": 8.37, "B2GP-PLYP-D3(BJ)": 8.35, "CCSD(T)": 8.29}, {"member": "RuH2(PF3)2", "ωB97M-V": 8.98, "PBE0-D3(BJ)": 8.95, "r²SCAN-D4": 8.94, "B2GP-PLYP-D3(BJ)": 9.15}, {"member": "RuH2(PF3)3", "ωB97M-V": 9.7, "PBE0-D3(BJ)": 9.68, "r²SCAN-D4": 9.66, "B2GP-PLYP-D3(BJ)": 9.96}, {"member": "RuH2(PF3)4", "note": "In B2GP-PLYP-D3(BJ), RuH2(PF3)4⁺ at the neutral's structure slid away from the electronic state that it started in.", "ωB97M-V": 10.36, "PBE0-D3(BJ)": 10.28, "r²SCAN-D4": 10.13, "B2GP-PLYP-D3(BJ)": 10.71}], "agreement": {"margin": 0.05, "all methods": {"on_each_member's_sign": {"agree": 4, "disagree": 0}, "on_each_pair's_order": {"agree": 6, "disagree": 0}}, "PBE0-D3(BJ) against ωB97M-V": {"on_each_member's_sign": {"agree": 4, "disagree": 0}, "on_each_pair's_order": {"agree": 6, "disagree": 0}, "mean_difference": -0.0425, "mean_absolute_difference_as_percent_of_the_mean_size": 0.5, "mean_absolute_difference_in_changes_between_members_as_percent_of_their_mean_size": 2.8}, "r²SCAN-D4 against ωB97M-V": {"on_each_member's_sign": {"agree": 4, "disagree": 0}, "on_each_pair's_order": {"agree": 6, "disagree": 0}, "mean_difference": -0.075, "mean_absolute_difference_as_percent_of_the_mean_size": 0.9, "mean_absolute_difference_in_changes_between_members_as_percent_of_their_mean_size": 10.7}, "B2GP-PLYP-D3(BJ) against ωB97M-V": {"on_each_member's_sign": {"agree": 4, "disagree": 0}, "on_each_pair's_order": {"agree": 6, "disagree": 0}, "mean_difference": 0.193, "mean_absolute_difference_as_percent_of_the_mean_size": 2.1, "mean_absolute_difference_in_changes_between_members_as_percent_of_their_mean_size": 17.4}}}, {"quantity": "the adiabatic ionisation energy, in eV", "methods_and_checks": ["Single points in PySCF, in a triple-zeta basis with diffuse functions (quadruple zeta for CCSD(T)), on ωB97X-D3(BJ) structures, with a shared spin–orbit shift and, unless the value is vertical, zero-point energy. A member may never have been made. Each ion has the lowest form that any start reached. Other isomers weren't searched for, and may lie lower. The check that follows covers only the members that are marked as within it. On 23 measured adiabatic ionisation energies of transition metals' compounds (small oxides, carbonyls, Cp compounds and three monofluorides), ωB97M-V is off by a mean of 0.22 eV (2.9%), which passes the limit of 5% that was set beforehand, as do its trends."], "members": [{"member": "RuH2", "note": "RuH2⁺ has 1 new H–H contact at a bonding distance (0.82 Å). So this value isn't comparable with an intact ion's.", "ωB97M-V": 7.32, "PBE0-D3(BJ)": 7.45, "r²SCAN-D4": 7.69, "B2GP-PLYP-D3(BJ)": 7.34, "CCSD(T)": 7.42}, {"member": "RuH2(PF3)2", "note": "RuH2(PF3)2⁺ has 1 new H–H contact at a bonding distance (0.99 Å). So this value isn't comparable with an intact ion's.", "ωB97M-V": 8.17, "PBE0-D3(BJ)": 8.17, "r²SCAN-D4": 8.27, "B2GP-PLYP-D3(BJ)": 8.4}, {"member": "RuH2(PF3)3", "note": "RuH2(PF3)3⁺ has 1 new H–H contact at a bonding distance (0.82 Å). So this value isn't comparable with an intact ion's.", "ωB97M-V": 8.04, "PBE0-D3(BJ)": 8.02, "r²SCAN-D4": 8.11, "B2GP-PLYP-D3(BJ)": 8.23}, {"member": "RuH2(PF3)4", "ωB97M-V": 9.02, "PBE0-D3(BJ)": 8.9, "r²SCAN-D4": 8.86, "B2GP-PLYP-D3(BJ)": 9.21}], "agreement": {"margin": 0.05, "all methods": {"on_each_member's_sign": {"agree": 4, "disagree": 0}, "on_each_pair's_order": {"agree": 6, "disagree": 0}}, "PBE0-D3(BJ) against ωB97M-V": {"on_each_member's_sign": {"agree": 4, "disagree": 0}, "on_each_pair's_order": {"agree": 6, "disagree": 0}, "mean_difference": -0.0025, "mean_absolute_difference_as_percent_of_the_mean_size": 0.8, "mean_absolute_difference_in_changes_between_members_as_percent_of_their_mean_size": 14.7}, "r²SCAN-D4 against ωB97M-V": {"on_each_member's_sign": {"agree": 4, "disagree": 0}, "on_each_pair's_order": {"agree": 6, "disagree": 0}, "mean_difference": 0.095, "mean_absolute_difference_as_percent_of_the_mean_size": 2.2, "mean_absolute_difference_in_changes_between_members_as_percent_of_their_mean_size": 31.0}, "B2GP-PLYP-D3(BJ) against ωB97M-V": {"on_each_member's_sign": {"agree": 4, "disagree": 0}, "on_each_pair's_order": {"agree": 6, "disagree": 0}, "mean_difference": 0.158, "mean_absolute_difference_as_percent_of_the_mean_size": 1.9, "mean_absolute_difference_in_changes_between_members_as_percent_of_their_mean_size": 12.0}}}, {"quantity": "the adiabatic electron affinity, in eV", "methods_and_checks": ["Single points in PySCF, in a triple-zeta basis with diffuse functions (quadruple zeta for CCSD(T)), on ωB97X-D3(BJ) structures, with a shared spin–orbit shift and, unless the value is vertical, zero-point energy. A member may never have been made. Each ion has the lowest form that any start reached. Other isomers weren't searched for, and may lie lower. The check that follows covers only the members that are marked as within it. On 36 measured adiabatic electron affinities of transition metals' compounds (mostly oxides and carbonyls, with only two halides), ωB97M-V is off by a mean of 0.20 eV (9.8%), which passes the limit of 12% that was set beforehand, as do its trends."], "members": [{"member": "RuH2", "ωB97M-V": 1.06, "PBE0-D3(BJ)": 0.87, "r²SCAN-D4": 0.85, "B2GP-PLYP-D3(BJ)": 0.98, "CCSD(T)": 1.07}, {"member": "RuH2(PF3)2", "ωB97M-V": 1.99, "PBE0-D3(BJ)": 2.02, "r²SCAN-D4": 2.1, "B2GP-PLYP-D3(BJ)": 2.1}, {"member": "RuH2(PF3)3", "ωB97M-V": 2.23, "PBE0-D3(BJ)": 2.27, "r²SCAN-D4": 2.36, "B2GP-PLYP-D3(BJ)": 2.4}, {"member": "RuH2(PF3)4", "ωB97M-V": 0.65, "PBE0-D3(BJ)": 0.78, "r²SCAN-D4": 0.92, "B2GP-PLYP-D3(BJ)": 0.72}], "agreement": {"margin": 0.05, "all methods": {"on_each_member's_sign": {"agree": 4, "disagree": 0}, "on_each_pair's_order": {"agree": 5, "disagree": 1}}, "PBE0-D3(BJ) against ωB97M-V": {"on_each_member's_sign": {"agree": 4, "disagree": 0}, "on_each_pair's_order": {"agree": 6, "disagree": 0}, "mean_difference": 0.0025, "mean_absolute_difference_as_percent_of_the_mean_size": 6.6, "mean_absolute_difference_in_changes_between_members_as_percent_of_their_mean_size": 17.1}, "r²SCAN-D4 against ωB97M-V": {"on_each_member's_sign": {"agree": 4, "disagree": 0}, "on_each_pair's_order": {"agree": 5, "disagree": 1}, "mean_difference": 0.075, "mean_absolute_difference_as_percent_of_the_mean_size": 12.1, "mean_absolute_difference_in_changes_between_members_as_percent_of_their_mean_size": 25.7}, "B2GP-PLYP-D3(BJ) against ωB97M-V": {"on_each_member's_sign": {"agree": 4, "disagree": 0}, "on_each_pair's_order": {"agree": 6, "disagree": 0}, "mean_difference": 0.0675, "mean_absolute_difference_as_percent_of_the_mean_size": 7.3, "mean_absolute_difference_in_changes_between_members_as_percent_of_their_mean_size": 13.9}}}, {"quantity": "the peak of the total cross section for ionisation by electrons, in Å²", "methods_and_checks": ["The binary-encounter-Bethe (BEB) model, on PySCF's Hartree–Fock orbitals with its threshold moved to DFT's ionisation energy, or on G₀W₀'s levels from ωB97X-D3(BJ). Both have core potentials beyond Ne. On 1 measured peak cross section of a transition metal's compound, BEB on Hartree–Fock's levels is off by 0.30 Å² (2.0%), but that is too few to judge."], "members": [{"member": "RuH2", "BEB on Hartree–Fock's levels": 7.44, "BEB on G₀W₀'s levels": 8.46}, {"member": "RuH2(PF3)2", "BEB on Hartree–Fock's levels": 15.9, "BEB on G₀W₀'s levels": 19.1}, {"member": "RuH2(PF3)3", "BEB on Hartree–Fock's levels": 20.0, "BEB on G₀W₀'s levels": 24.2}, {"member": "RuH2(PF3)4", "BEB on Hartree–Fock's levels": 24.0, "BEB on G₀W₀'s levels": 29.3}], "agreement": {"BEB on G₀W₀'s levels against BEB on Hartree–Fock's levels": {"on_each_member's_sign": {"agree": 4, "disagree": 0}, "on_each_pair's_order": {"agree": 6, "disagree": 0}, "mean_difference": 3.43, "mean_absolute_difference_as_percent_of_the_mean_size": 20.4, "mean_absolute_difference_in_changes_between_members_as_percent_of_their_mean_size": 25.7}}}, {"quantity": "the mean static electronic polarisability, in Å³", "methods_and_checks": ["ωB97M-V without its VV10 term, in PySCF, with all electrons in x2c-TZVPPall and diffuse functions. The polarisability is the electronic part alone, from the dipole in small static fields. The check that follows covers only the members that are marked as within it. On 16 measured polarisabilities (of hydrides, halides, three metallocenes and OsO4), ωB97M-V is off by a mean of 0.31 Å³ (3.6%), which passes the limit of 6% that was set beforehand, as do its trends."], "members": [{"member": "RuH2", "ωB97M-V": 6.13}, {"member": "RuH2(PF3)2", "ωB97M-V": 13.1}, {"member": "RuH2(PF3)3", "ωB97M-V": 16.3}, {"member": "RuH2(PF3)4", "ωB97M-V": 19.2}]}]}